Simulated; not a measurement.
{"formula": "Mg0.756Zn0.244Se", "space_group": "F-43m", "property": "random alloy", "of": {"alloy": "Mg1-xZnxSe", "x": 0.244}, "method": {"name": "r²SCAN+rVV10 on a special quasirandom cell of 90 atoms, at 0 K and without the entropy of mixing; the gap is HSE06's without spin–orbit coupling, self-consistent on one k-point, plus what a dense mesh adds in the end members, and with degenerate band edges averaged", "program": "The DFT code, and icet 4.0 for the arrangement", "known_error": "In our tests on 14 alloys of tetrahedral semiconductors, the gap (with spin–orbit coupling, where that was calculated) was on average 0.2 eV narrower than the measured one (mostly at low temperature); outside the nitrides the bowing was on average 0.1 eV off, and usually too small; and six alloys' interaction parameters lay on average 0.03 eV from those fitted to phase diagrams, usually above."}, "notes": ["The gap with spin–orbit coupling is HSE06's, less the 0.12 eV that the coupling takes from the end members' gaps in r²SCAN+rVV10, in proportion.", "The distances are means over each shared site's 4 nearest atoms.", "The formation energy is relative to hcp Mg, hcp Zn and trigonal Se."], "structure": {"cell": {"a": 5.858}, "sites": [[{"Mg": 0.756, "Zn": 0.244}, "4a", 0, 0, 0], ["Se", "4c", 0.25, 0.25, 0.25]], "relaxed_in": "r²SCAN+rVV10", "starting_structure": "one between the relaxed MgSe and ZnSe, both begun in the structure of MgSe, which is a calculated one from the Open Quantum Materials Database"}, "values": {"band_gap_eV": 3.3, "band_gap_with_spin_orbit_eV": 3.18, "gap_type": "direct", "valence_top_at": "Γ", "conduction_bottom_at": "Γ", "bowing_at_this_x_eV": 0.43, "end_members_gaps_in_this_structure_eV": {"MgSe": 3.67, "ZnSe": 2.48}, "mixing_energy_meV_per_atom": 10.0, "interaction_parameter_eV_per_shared_site": 0.108, "formation_energy_eV_per_atom": -1.288, "density_g_per_cm3": 3.74, "volume_Å3_per_atom": 25.12, "volume_above_vegards_law_percent": 0.0, "mean_nearest_neighbour_distances_Å": {"Mg–Se": 2.56, "Zn–Se": 2.47}}, "ground_state": {"method": "r²SCAN+rVV10", "program": "dft", "energy_above_hull_meV_per_atom": 28}, "notes_on_the_results": {"notes": ["Among measured and predicted phases the hull is of MgSe (Fm-3m) and ZnSe (F-43m), and lies 18 meV per atom below the end members in this structure, from which the mixing energy is taken.", "The structure is the supercell's average, in MgSe's symmetry, and the atoms lie up to 0.15 Å from its sites. A learned potential took the relaxation's first steps, and DFT finished it."]}, "run_times": {"this_property": ["r²SCAN+rVV10 single point, 2 runs (2 atoms): 4 s (6×6×6 k-mesh, spin-polarised) and 6 s (9×9×9 k-mesh) on 4 vCPUs (Intel Xeon).", "r²SCAN+rVV10 relaxation (2 atoms, 6×6×6 k-mesh, 4 steps): 7 s on 4 vCPUs (Intel Xeon).", "r²SCAN+rVV10 single point with band energies, 2 runs (2 atoms, 6×6×6 k-mesh): 3 s (bands at 2 k-points) and 4 s (bands at 45 k-points) on 4 vCPUs (AMD EPYC).", "The learned potential PET-MAD, first guess at the structure, which DFT may not use (2 atoms): 11 s on 4 vCPUs (AMD EPYC).", "r²SCAN+rVV10 single point, 4 runs (2 atoms): from 5 s (6×6×6 k-mesh, spin-polarised) to 10 s (360 k-points) on 4 vCPUs (AMD EPYC), summing to 28 s.", "r²SCAN+rVV10 relaxation (2 atoms, 6×6×6 k-mesh, 4 steps): 7 s on 4 vCPUs (AMD EPYC).", "r²SCAN+rVV10 relaxation (90 atoms, 2×2×2 k-mesh, 3 steps): 1.8 min on 16 vCPUs (AMD EPYC).", "r²SCAN+rVV10 single point with band energies, 4 runs (2 atoms): from 5 s (6×6×6 k-mesh, bands at 68 k-points) to 6 s (45 k-points, bands at 3 k-points) on 4 vCPUs (AMD EPYC), summing to 22 s.", "r²SCAN+rVV10 single point with band energies (90 atoms, 1 k-point, bands at 1 k-point): 22 s on 16 vCPUs (AMD EPYC).", "The learned potential PET-MAD, relaxations of the shaken end members, with the choice of their supercell (90 atoms): 66 s on 4 vCPUs (AMD EPYC).", "HSE06 single point with band energies, 4 runs (2 atoms, bands at 3 k-points): from 7 s (5×5×5 k-mesh) to 9 s (45 k-points) on 16 vCPUs (AMD EPYC), summing to 31 s.", "icet and the learned potential PET-MAD, search for a special quasirandom structure, and its relaxation to start DFT from (90 atoms): 50 s on 4 vCPUs (AMD EPYC).", "r²SCAN+rVV10+SOC single point with band energies, 2 runs (2 atoms, 45 k-points, bands at 3 k-points): 8 to 9 s each on 4 vCPUs (AMD EPYC).", "HSE06 single point with unfolded bands (90 atoms, 1 k-point, bands at 1 k-point): 13 min on 32 vCPUs (AMD EPYC).", "Together these used 7.7 vCPU-hours.", "Its runs, timed or not, include those on its pure end members."]}}